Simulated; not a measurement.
{"formula": "CsCm(SeO4)2", "space_group": "P-3", "property": "relaxed structure and formation energy", "method": {"name": "r²SCAN", "program": "dft", "known_error": "On compounds of Pa to Cm in our tests, with or without rVV10, it missed over 50 measured formation enthalpies by 0.07 to 0.08 eV per atom and 147 volumes by 2.2% on average."}, "notes": ["DFT took every step of the relaxation. No distortion of lower symmetry was looked for, except any that an order of spins or orbitals brings, so the crystal may be unstable against one.", "The values with spin–orbit coupling rest on a further run, with no atom moved and the spins started along c. All the others leave it out. With Pa to Cm we haven't tested the coupling's effect on the formation energy against measurement, and it can differ much between functionals and between programs.", "The hull is built from a list of measured and predicted phases of these elements, in the same method. Most of those were relaxed by a learned potential and then loosely by DFT, which in a few left the potential's cell as it was.", "In our tests the cohesive energies of Th to Cm missed by up to 1 eV per atom.", "The density takes Cm's mass number as 247.", "A label such as O1 counts that element's sites, in the structure's order.", "Our list of phases has no other structure of this formula, so none was compared.", "Nearly all the compounds of Cm from which the hull is built are copies of like elements' compounds, so a missing competing phase is likelier than usual.", "Curium has no stable isotope, so this crystal is radioactive.", "Its gap is called direct or indirect in the zone of the magnetic cell, which is twice as large as the crystal's primitive cell and folds its bands.", "The gap in r²SCAN is typically 20 to 30% too narrow, by our tests.", "With spin–orbit coupling a gap in r²SCAN is usually too narrow, so it needn't be nearer the real one than the gap without.", "r²SCAN can choose the wrong magnetic order, or give one to a crystal that really has none."], "caution": "Some of these results are doubtful; see the notes after them.", "values": {"formation_energy_eV_per_atom": -1.624, "energy_above_hull_meV_per_atom": 0, "cohesive_energy_eV_per_atom": 4.31, "band_gap_eV": 4.01, "gap_is_direct": true, "least_direct_gap_eV": 4.01, "density_g_per_cm3": 4.64, "volume_Å3_per_atom": 19.84, "magnetic_order": "antiferromagnetic", "kind_of_order_is_decided_in_this_method": false, "net_moment_μB_per_formula_unit": 0.0, "formation_energy_with_spin_orbit_eV_per_atom": -1.615, "band_gap_with_spin_orbit_eV": 3.49, "dimensions_of_bonding": 3, "is_polar": false, "nearest_neighbours_Å": {"Se–O": 1.62, "Cm–O": 2.33, "Cs–O": 3.3}, "neighbours": {"Cs": "12 O (6 at 3.30 and 6 at 3.58 Å)", "Cm": "6 O at 2.33 Å [CmO₆ octahedron, angles 86 to 94°]", "Se": "4 O (1 at 1.62 and 3 at 1.65 Å) [SeO₄ tetrahedron]", "O1": "1 Se at 1.62 Å and 3 Cs at 3.30 Å", "O2": "1 Se at 1.65 Å, 1 Cm at 2.33 Å and 1 Cs at 3.58 Å"}, "lowest_mixture_of_other_formulas": [{"formula": "Cm2(SeO4)3", "space_group": "R-3c", "share_of_atoms": 0.708, "formation_energy_eV_per_atom": -1.615, "structure_is_by_analogy": true}, {"formula": "Cs2SeO4", "space_group": "Pnma", "share_of_atoms": 0.292, "formation_energy_eV_per_atom": -1.561, "structure_is_from": "the Materials Project"}], "energy_above_that_mixture_meV_per_atom": -25}, "structure": {"cell": {"a": 5.518, "c": 9.03}, "sites": [["Cs", "1a", 0, 0, 0], ["Cm", "1b", 0, 0, 0.5], ["Se", "2d", "1/3", "2/3", 0.2752], ["O", "2d", "1/3", "2/3", 0.0962], ["O", "6g", 0.0809, 0.365, 0.3401]], "relaxed_in": "r²SCAN", "before_relaxation": {"source": "a guess, made by putting other elements into another crystal's structure, with its cell estimated from like compounds, by learned potentials and a fit to DFT's volumes", "space_group": "P-3", "cell": {"a": 5.59, "c": 9.108}, "sites": [["Cs", "1a", 0, 0, 0], ["Cm", "1b", 0, 0, 0.5], ["Se", "2d", "1/3", "2/3", 0.2803], ["O", "2d", "1/3", "2/3", 0.1012], ["O", "6g", 0.0943, 0.3602, 0.3442]]}}, "notes_on_the_results": {"notes": ["The lowest orders that were compared lie within 1 meV per magnetic atom of each other, so in this method the crystal would order only below about 10 K, if at all, unless other pairs of spins couple more strongly.", "Through its 6 O, Cm shares corners with 6 Se. Through its 4 O, Se shares corners with 3 Cm. That count leaves out Cs.", "The formation energy is relative to bcc Cs, antiferromagnetic distorted double hcp Cm, trigonal Se and O₂ molecules.", "The relaxed crystal is itself among the listed phases, one built by analogy with a form of CsSmSe₂O₈.", "The magnetic order is undecided, since the lowest states are too close to rank with confidence.", "The gap depends on the order: in r²SCAN and on the same k-points, another state, with a net moment of 7.0 μB per formula unit, has a gap that is 0.13 eV narrower."]}, "run_times": {"relaxation_and_ground_state": ["r²SCAN single point, 3 runs (12 atoms, spin-polarised): from 23 s (48 k-points, light settings) to 33 s (48 k-points) on 4 vCPUs (Intel Xeon), summing to 85 s.", "r²SCAN single point, 6 runs (spin-polarised): from 13 s (12 atoms, 196 k-points) to 2.0 min (24 atoms, 96 k-points) on 16 vCPUs, summing to 3.7 min.", "r²SCAN relaxation (12 atoms, 48 k-points, spin-polarised, 9 steps): 66 s on 16 vCPUs (Intel Xeon).", "r²SCAN single point with band energies, 3 runs (24 atoms, spin-polarised): from 17 s (12 k-points, bands at 11 k-points) to 84 s (96 k-points, bands at 68 k-points) on 16 vCPUs (AMD EPYC), summing to 2.9 min.", "r²SCAN+SOC single point with band energies, 2 runs (24 atoms, 12 k-points): 3.4 min (bands at 11 k-points) and 44 min (with a search for the band edges over many further k-points) on 16 vCPUs (Intel Xeon).", "Together these used 15 vCPU-hours."]}}